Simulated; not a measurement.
{"subject": "A step of wet etching: the Si–Ge bond of SiH₂(GeH₃)–GeH₃, attacked in water by H₃O⁺ (hydrolysis), with 3 further water molecules", "context": "The cluster is a free molecule that stands for one site of SiGe, with no lattice to hold it. The etchant is met in acid baths. Clusters and etchants are crossed systematically, so this needn't be a workable etch, and one step's rate isn't a film's etch rate.", "cluster_smiles": "[GeH3][SiH2:1][GeH3:2]", "etchant_smiles": "[OH3+:3]", "numbered_atoms": "1 is the centre, 2 leaves it, and 3 or an atom like it attacks. Protons on N, O, S and halogens are free to move, so the names are of the starting forms.", "total_charge": 1, "method": {"search": "A learned potential (OrbMol-v2), with a correction for the solvent that we fitted to DFT, searched at random for the complexes, intermediates and saddles, with protons passing directly or by way of the other molecules. It kept only paths on which the named etchant breaks the named bond, though a water may bind the centre too, and which leave the cluster's other bonds whole. So an attack by another of the molecules, on another bond or on a capping group may be faster. Most of that search ran on a quicker network that we taught to copy the potential, which then refined the lowest. All structures are closed shells, so no path by way of radicals, or of the solid's own electrons and holes, was searched.", "structures_and_vibrations": "B3LYP-D4 in PySCF, in a C-PCM continuum of water with SMD's radii (but at least 2 Å for metals), then converged the lowest candidates, followed each saddle downhill to both its ends by relaxations in short steps, and gave the vibrations, by differences of its forces. Its basis is def2-SVP on H to F, and def2-TZVP on heavier atoms without the main groups' f functions, with diffuse functions on N, chalcogens and halogens. Every structure, vibration and energy here is from DFT or beyond. ", "energies": "Final energies are single points by PySCF, in the def2-TZVPD basis with density fitting, in SMD's continuum of water at 25 °C, with SMD18's radii for Br and I and at least 2 Å for each metal. Elements past Kr have def2's scalar-relativistic core potentials, and there is no other relativity, no spin–orbit coupling and no counterpoise correction. The second continuum is C-PCM, with 1.2 times the van der Waals radii (1.32 Å for H, and at least 2.4 Å for metals) and no surface tensions. The values in a vacuum are on the same structures. There most ions with two or more negative charges don't bind their last electrons, which only the basis holds in. CCSD(T) is a composite estimate of its basis limit in a vacuum, with ωB97M-V's solvation energy added: Hartree–Fock in quadruple zeta, MP2's correlation extrapolated from triple and quadruple zeta (both by PySCF), and Psi4's DLPNO-CCSD(T) less its local MP2 in triple zeta, with its normal cut-offs, but for a tight one on pairs and looser ones on triples. The bases are jun-cc-pV(n+d)Z for H, B to F and Al to Cl, cc-pwCVnZ for the d block, and aug-cc-pwCVnZ less its highest diffuse shell for the heavier p block, with core potentials from Cu on. The d block's outer cores and the heavier p block's d shells are correlated, and other cores are frozen. On 14 small reactions of ours, the local approximation was 0.014 eV (0.6% of their mean size) from canonical CCSD(T) on average, and at most 0.04 eV (3%), and bound every complex a little too weakly.", "charges_and_bond_orders": "Charges, Wiberg's bond orders (both in intrinsic atomic orbitals) and frontier levels are ωB97M-V's in SMD. Atoms are numbered by their lines in that point's own structure, and angles are in degrees.", "free_energies": "A free energy adds to each method's energy the zero-point and thermal terms of a rigid rotor and harmonic oscillator, with Grimme's free-rotor entropy for soft modes, at 1 mol/L. Each state is the lowest arrangement that was found for it, with no symmetry number or entropy of conformers, so values are for one bond. Changes of conformer and of hydrogen bonds, the moves of protons away from an intermediate's centre or within the reactants' and products' complexes, and a metal's uptake of water are all taken to be fast.", "barriers_and_rates": "The barrier is the largest rise in free energy along the path, from the separate reactants, their complex, or any intermediate that is reached before that rise's top. B3LYP-D4, with estimated thermal terms, judges which minima off the path are so reached. But where such a minimum seemed deep enough to raise the barrier, and its way in lay within about 30 kJ/mol of that top, ωB97M-V at 25 °C settles it for all methods. Every method's barrier is along the path that is lowest by ωB97M-V, which needn't be its own lowest. Rates are Eyring's, with no tunnelling or recrossing. The continuum is that of pure water at 25 °C at every temperature, which is a rough stand-in for a hot or concentrated bath, and its own entropy is counted in the energy. Bringing molecules together costs a gas's entropy here, so a barrier from the separate reactants probably grows too fast with temperature, by roughly 15 kJ/mol in 100 K, and these rates give no reliable activation energy."}, "known_errors": "These calculations missed their check against measurements, in every method. On 31 measured rates of molecules in water, ωB97M-V's barriers are 13 kJ/mol (17%) off on average, which is over a hundredfold in rate. It orders 49 of 53 clearly different pairs of molecules' rates rightly, but its differences are about as far off as the measured ones are large. Against 19 etch rates of Si, Ge and their compounds, each taken as one site's barrier, it's 27 kJ/mol (30%) off, and orders only 16 of 21 clear pairs rightly, so it doesn't predict selectivities. Its 22 activation energies are 30 kJ/mol (51%) too low on average. No molecule tested an oxidation, fluoride's attack on Si, or any bond of Si or Ge but Si–O, and nothing tested HfO₂, ZrO₂, a low-k film or any III–V compound but AlN. For bonds of Ge, ωB97M-V rightly makes SiGe slower than Si in TMAH, but with a barrier 40 kJ/mol (46%) too high. That of Ge in H₂O₂ is 57 (83%) too high, which wrongly makes it slower than Si there, though it really etches far faster. H₃O⁺ has to stay beside the bond, and one of its own few waters attacks, so its barrier is probably higher than in a bath. Water's own path also runs in such a bath, so a barrier above water's doesn't mean that this etchant slows the step. In our own tests, three new searches in place of the one, with an earlier and less thorough way of following them up, moved 102 barriers by 4 kJ/mol (6%) on average, 13 of them by over 10, and by at most 26. Converging and vibrating the structures again in a triple-zeta basis on every atom moved 21 smaller cases' barriers by 1.2 kJ/mol (1.4%) on average, and by at most 4. The forces leave out the grid's response. Adding it, on a finer grid, moved 34 structures' free energies by 0.3 kJ/mol on average (0.4% of a typical barrier), and by at most 3.", "separate_reactants": {"about": "The zero of every level is the cluster alone at 1 mol/L, and the etchant together with its waters at 1 mol/L, each in the continuum.", "cluster": {"centre": "Si2", "centre's_charge": 0.28, "centre's_neighbours": [{"atoms": "Si2–Ge3", "group": "GeH₃, which leaves", "length_ang": 2.39, "bond_order": 1.0, "charge": 0.23}, {"atoms": "Si2–Ge1", "group": "GeH₃", "length_ang": 2.391, "bond_order": 1.0, "charge": 0.23, "angle_from_the_leaving_atom": 111}, {"atoms": "Si2–H7", "group": "H", "length_ang": 1.488, "bond_order": 0.96, "charge": -0.12, "angle_from_the_leaving_atom": 110}, {"atoms": "Si2–H8", "group": "H", "length_ang": 1.488, "bond_order": 0.96, "charge": -0.12, "angle_from_the_leaving_atom": 109}], "highest_filled_eV": -9.557, "lowest_empty_eV": 1.316}, "etchant_with_its_waters": {"molecules": "H₃O⁺ + 3 H₂O", "highest_filled_eV": -12.24, "imaginary_modes_counted_as_real_per_cm": ["30i"]}}, "mechanism": "direct: no adduct of the new group was found to lie on the path", "lowest_path_found": [{"point": "the reactants' complex", "molecules": "Ge₂SiH₈ + H₃O⁺ + 3 H₂O", "free_energy_at_25_C_kJ_per_mol": {"ωB97M-V": 35.7, "PBE0-D3(BJ)": 31.3, "r²SCAN-D4": 36.6, "LC-ωPBE-D3(BJ)": 34.0, "ωB97M-V in C-PCM": 55.6}, "energy_without_thermal_terms_by_ωB97M-V_kJ_per_mol": -24.2, "centre": "Si2", "centre's_charge": 0.28, "centre's_neighbours": [{"atoms": "Si2–Ge3", "group": "GeH₃, which leaves", "length_ang": 2.392, "bond_order": 1.0, "charge": 0.24}, {"atoms": "Si2–Ge1", "group": "GeH₃", "length_ang": 2.392, "bond_order": 1.0, "charge": 0.24, "angle_from_the_leaving_atom": 113}, {"atoms": "Si2–H11", "group": "H", "length_ang": 1.489, "bond_order": 0.96, "charge": -0.11, "angle_from_the_leaving_atom": 109}, {"atoms": "Si2–H12", "group": "H", "length_ang": 1.484, "bond_order": 0.96, "charge": -0.12, "angle_from_the_leaving_atom": 109}]}, {"point": "saddle 1", "what": "Between the two ends of its descents, Si2–O7 forms, Si2–Ge3 breaks, H21 moves from O6 to Ge3 and H24 moves from O7 to O5.", "unstable_mode_per_cm": "434i", "that_mode_mostly_changes": ["O7–H24", "O5–H24"], "free_energy_at_25_C_kJ_per_mol": {"ωB97M-V": 165.5, "PBE0-D3(BJ)": 163.1, "r²SCAN-D4": 157.6, "LC-ωPBE-D3(BJ)": 177.4, "ωB97M-V in C-PCM": 187.7}, "energy_without_thermal_terms_by_ωB97M-V_kJ_per_mol": 107.1, "centre": "Si2", "centre's_charge": 0.74, "centre's_neighbours": [{"atoms": "Si2–Ge3", "group": "GeH₃, which leaves", "length_ang": 3.06, "bond_order": 0.29, "charge": -0.26}, {"atoms": "Si2–Ge1", "group": "GeH₃", "length_ang": 2.388, "bond_order": 0.97, "charge": 0.2, "angle_from_the_leaving_atom": 84}, {"atoms": "Si2–O7", "group": "OH", "length_ang": 1.778, "bond_order": 0.53, "charge": -0.79, "hydrogen_bonds_accepted": 1, "angle_from_the_leaving_atom": 173}, {"atoms": "Si2–H11", "group": "H", "length_ang": 1.477, "bond_order": 0.93, "charge": -0.13, "angle_from_the_leaving_atom": 74}, {"atoms": "Si2–H12", "group": "H", "length_ang": 1.473, "bond_order": 0.92, "charge": -0.15, "angle_from_the_leaving_atom": 83}], "other_changing_bonds": [{"atoms": "O5–H24", "length_ang": 1.157, "bond_order": 0.47}, {"atoms": "O6–H21", "length_ang": 1.034, "bond_order": 0.66}, {"atoms": "O7–H24", "length_ang": 1.272, "bond_order": 0.36}]}, {"point": "the products' complex", "molecules": "GeSiH₆O + GeH₄ + H₃O⁺ + 2 H₂O", "free_energy_at_25_C_kJ_per_mol": {"LC-ωPBE-D3(BJ)": 0.3}, "energy_without_thermal_terms_by_ωB97M-V_kJ_per_mol": -61.5, "centre": "Si2", "centre's_charge": 0.89, "centre's_neighbours": [{"atoms": "Si2–Ge3", "group": "GeH₄, which leaves", "length_ang": 4.496, "bond_order": 0, "charge": 0.38}, {"atoms": "Si2–Ge1", "group": "GeH₃", "length_ang": 2.393, "bond_order": 0.97, "charge": 0.18}, {"atoms": "Si2–O5", "group": "OH", "length_ang": 1.674, "bond_order": 0.72, "charge": -0.86, "hydrogen_bonds_accepted": 1}, {"atoms": "Si2–H11", "group": "H", "length_ang": 1.482, "bond_order": 0.93, "charge": -0.15}, {"atoms": "Si2–H12", "group": "H", "length_ang": 1.487, "bond_order": 0.91, "charge": -0.17}]}], "barrier": {"range_over_the_methods_kJ_per_mol": 30.1, "that_range_as_percent_of_ωB97M-V's_barrier": 18, "by_ωB97M-V_it_runs": "from the separate reactants to saddle 1", "its_parts_by_ωB97M-V_kJ_per_mol": {"energy_in_a_vacuum": 220.4, "the_continuum": -113.3, "zero_point_energy": 1.1, "thermal_enthalpy": -4.5, "minus_T_times_entropy": 61.8}, "the_same_rise_by_the_structures'_B3LYP-D4_kJ_per_mol": 178.8}, "rates": [{"celsius": 25, "barrier_by_ωB97M-V_kJ_per_mol": 165.5, "log10_of_the_rate_per_second_with_1_mol_per_L_of_etchant": {"ωB97M-V": -16.2, "PBE0-D3(BJ)": -15.8, "r²SCAN-D4": -14.8, "LC-ωPBE-D3(BJ)": -18.3, "ωB97M-V in C-PCM": -20.1}, "log10_of_the_dilute_rate_constant_from_the_separate_reactants_by_ωB97M-V_L_per_mol_s": -16.2}, {"celsius": 80, "barrier_by_ωB97M-V_kJ_per_mol": 176.6, "log10_of_the_rate_per_second_with_1_mol_per_L_of_etchant": {"ωB97M-V": -13.3, "PBE0-D3(BJ)": -12.9, "r²SCAN-D4": -12.1, "LC-ωPBE-D3(BJ)": -15.0, "ωB97M-V in C-PCM": -16.5}}, {"celsius": 160, "barrier_by_ωB97M-V_kJ_per_mol": 192.7, "log10_of_the_rate_per_second_with_1_mol_per_L_of_etchant": {"ωB97M-V": -10.3, "PBE0-D3(BJ)": -10.0, "r²SCAN-D4": -9.3, "LC-ωPBE-D3(BJ)": -11.7, "ωB97M-V in C-PCM": -13.0}}], "net_reaction": {"about": "That bond's reaction with the neutral reagent, between separate molecules in the continuum with no explicit water, each at 1 mol/L but for water, which is pure. Against eight measured equilibria, ωB97M-V's net reactions are 28 kJ/mol (109%) too favourable for the four in which HF replaces a borate's OH, and 6 (47%) off on average for the rest.", "smiles": "O + [GeH3][SiH2][GeH3] >> O[SiH2][GeH3] + [GeH4]", "free_energy_at_25_C_kJ_per_mol": {"ωB97M-V": -59.7, "PBE0-D3(BJ)": -43.1, "r²SCAN-D4": -55.2, "LC-ωPBE-D3(BJ)": -50.8, "CCSD(T)": -54.7, "ωB97M-V in C-PCM": -63.8}, "energy_without_thermal_terms_by_ωB97M-V_kJ_per_mol": -42.2}, "other_saddles_or_held_points": {"about": "These are the structures' own B3LYP-D4 energies, with no thermal terms, above the reactants' complex. None is on the paths above.", "list": [{"between": ["the products' complex", "an intermediate with the bond broken and a new group on the centre"], "is_a_saddle": true, "energy_kJ_per_mol": 124.9, "changing_bonds_ang": ["Ge–H 2.07", "O–H 1.21", "O–H 1.21", "O–H 1.07"]}, {"between": ["the reactants' complex", "an intermediate with the bond broken and a new group on the centre"], "is_a_saddle": false, "energy_kJ_per_mol": 159.5, "changing_bonds_ang": ["Si–Ge 4.31"]}, {"between": ["the reactants' complex", "an intermediate with the bond broken and a new group on the centre"], "is_a_saddle": false, "energy_kJ_per_mol": 180.5, "changing_bonds_ang": ["Si–Ge 4.30"]}]}, "starts_in_the_search": 8685, "series": ["Si–GeH₃, with H or GeH₃ on the centre, in which what changes is the number of GeH₃ groups on the centre", "Si(GeH₃)–GeH₃, with H or OH on the centre, in which what changes is the number of OH groups on the centre", "Si(GeH₃)–GeH₃, with H or F on the centre, in which what changes is the number of F groups on the centre", "MH₂ with two M′H₃ groups, one of which leaves, in which what changes is the elements M and M′", "SiH₂(GeH₃)–GeH₃ with each etchant"], "structures_ang": {"the separate cluster": ["Ge -1.961 -0.333 0.190", "Si 0.163 0.576 0.803", "Ge 1.845 -0.081 -0.761", "H -2.370 0.162 -1.212", "H -1.897 -1.874 0.157", "H -3.062 0.081 1.189", "H 0.534 0.108 2.167", "H 0.075 2.062 0.844", "H 1.973 -1.617 -0.805", "H 3.225 0.506 -0.394", "H 1.476 0.410 -2.177"], "the reactants' complex": ["Ge -2.414 0.917 1.085", "Si -1.552 -1.043 0.016", "Ge -0.187 -2.387 1.449", "O 1.757 1.053 -1.094", "O -0.326 2.111 -2.192", "O 1.533 1.204 1.461", "O 2.027 -1.414 -1.809", "H -3.685 0.595 1.896", "H -2.768 1.989 0.030", "H -1.384 1.535 2.054", "H -2.691 -1.866 -0.475", "H -0.754 -0.636 -1.167", "H 0.723 -1.519 2.344", "H 0.727 -3.305 0.607", "H -1.049 -3.271 2.373", "H 2.957 -1.634 -1.979", "H 0.920 1.456 -1.521", "H 1.653 1.100 -0.074", "H -0.158 3.030 -2.456", "H -1.090 2.157 -1.592", "H 1.513 0.313 1.850", "H 0.669 1.586 1.693", "H 1.738 -2.046 -1.130", "H 1.843 0.072 -1.367"], "saddle 1": ["Ge 0.141 -0.054 1.975", "Si -1.300 -0.657 0.168", "Ge 0.583 -3.056 -0.089", "O 1.069 1.990 -0.954", "O -1.550 2.691 -0.738", "O 1.832 -0.409 -1.497", "O -2.504 0.651 0.166", "H 0.320 -1.223 2.961", "H 1.530 0.369 1.461", "H -0.455 1.143 2.758", "H -2.142 -1.856 0.350", "H -0.860 -0.392 -1.212", "H 2.058 -3.633 -0.093", "H -0.067 -4.061 -1.121", "H 0.083 -3.720 1.250", "H 1.449 2.196 -0.081", "H 1.514 2.595 -1.574", "H 1.519 0.550 -1.269", "H -1.627 3.433 -0.111", "H -0.573 2.502 -0.845", "H 1.297 -1.118 -0.967", "H 2.767 -0.496 -1.226", "H -3.033 0.802 0.968", "H -2.051 1.754 -0.279"], "the products' complex": ["Ge 1.029 2.418 -1.563", "Si -0.975 1.191 -2.013", "Ge 0.440 0.847 2.240", "O -0.198 -2.731 1.326", "O -0.954 -0.319 -1.291", "O 1.258 -1.745 -0.801", "O -2.164 -1.349 0.689", "H 1.020 3.034 -0.151", "H 1.178 3.560 -2.591", "H 2.259 1.496 -1.684", "H -2.177 1.869 -1.472", "H -1.145 1.026 -3.481", "H 0.178 -0.273 3.265", "H 1.394 0.332 1.152", "H 1.077 2.053 2.954", "H 0.193 -2.414 2.157", "H 0.436 -2.461 0.617", "H -1.354 -1.956 1.038", "H -1.770 -0.855 -0.125", "H -0.096 -0.820 -1.211", "H 1.998 -1.172 -0.540", "H 1.613 -2.332 -1.489", "H -0.891 1.277 1.601", "H -2.346 -0.676 1.371"]}, "run_times": ["search by a learned potential (OrbMol-v2) plus a model of solvation (24 atoms): 661 s on 32 vCPUs (AMD EPYC).", "convergence of saddles, with the descents to their ends, by B3LYP-D4 in C-PCM water, in PySCF, 5 runs (24 atoms): 506 to 803 s each on 8 vCPUs (AMD EPYC, Intel Xeon).", "relaxation of the lowest candidates by B3LYP-D4 in C-PCM water, in PySCF, 2 runs (24 atoms): 377 to 415 s each on 8 vCPUs (AMD EPYC, Intel Xeon).", "vibrations by B3LYP-D4 in C-PCM water, in PySCF, 3 runs (24 atoms): 529 to 700 s each on 16 vCPUs (Intel Xeon).", "search by a learned potential (OrbMol-v2) plus a model of solvation, 2 runs (11 to 13 atoms): 15 to 310 s each on 16 vCPUs (AMD EPYC, Intel Xeon).", "relaxation of the lowest candidates by B3LYP-D4 in C-PCM water, in PySCF, 5 runs (3 to 13 atoms): 17 to 107 s each on 4 vCPUs (AMD EPYC).", "vibrations by B3LYP-D4 in C-PCM water, in PySCF, 5 runs (3 to 13 atoms): 7 to 201 s each on 4 vCPUs (AMD EPYC, Intel Xeon).", "search by a learned potential (OrbMol-v2) plus a model of solvation, 3 runs (3 to 9 atoms): 10 to 30 s each on 4 vCPUs (AMD EPYC).", "def2-TZVPD single points in PySCF, in four functionals in SMD water, and in ωB97M-V also in C-PCM and a vacuum, 8 runs (3 to 24 atoms): 18 to 602 s each on 4 vCPUs (AMD EPYC, Intel Xeon)."]}